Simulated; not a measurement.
{"what": "One Ar atom of 35 eV hits a monolayer of WS₂, along the normal, as an ion from a plasma would", "aimed_at": "point 1 of an evenly scattered sequence", "series": "Other records change one of the energy, the projectile, the angle, the aim and the surface.", "method": "Born–Oppenheimer dynamics on r²SCAN forces from plane-wave PAW DFT in VASP, at a cutoff of 400 eV, with the PAW files S_GW, W_sv_GW and Ar_GW, the Γ point, Gaussian smearing of 0.08 eV and no dipole correction. Our script moved the atoms by velocity Verlet, with a varying time step. The slab was relaxed in r²SCAN, to forces of 0.01 eV/Å, and starts at rest, with no thermal or zero-point motion. The Ar arrives as a neutral atom with 35 eV far from the surface, and stands for an ion that has been neutralised on its way in. Atoms over 7.1 Å to the side of the first contact have a weak friction, which takes up what would have spread sideways, unless the projectile has touched them or they're off their sites. Spin-polarised states are tried as atoms come loose. They're also tried every 70 steps while a bond is broken. Up to 32 more trials come every four steps while a recoil of B, C, N, O, S, Se, Mo or W that has been torn from its bonds has no moment, or has come back with a high spin (when a lower one is tried), and up to 20 of them every ten steps while a bond is broken and there's no spin. A torn recoil counts as loose. If a trial's state is lower, and the atom or group that gains the moment is loose, that gets the difference back as motion, having been pulled back by too high a state. Otherwise the difference is lost. Whatever comes clear of the slab is taken out of the cell, and its energy is corrected for the rest of its way by calculating it and the slab apart. The run ends 60 fs after the last atom had 1 eV or was on its way out, or at a limit of time or steps. It goes on for up to 510 fs after the hardest collision while a halogen, or a projectile heavier than He, is driven in and most of the energy is potential, since it may then rebound. If a bond has changed, or the slab has gained or lost an atom, it's then relaxed with its back held, which is a sudden quench.", "surface": "The sheet has the bulk crystal's lattice, and hangs free. For this impact it was repeated sideways, to 2.25 times the area. The cell is W₃₆S₇₂, over 313 Å², and 3.1 Å thick.", "known_errors": "This is one trajectory, and no yield or mean. The first collision changes smoothly with the aim and the energy, but what leaves and what damage stays can change wholly with a shift of a few tenths of an Å, as a real surface's vibrations would bring. The surface is undamaged, where one under a plasma is soon disordered. The electrons stay in their ground state, so an ion's neutralisation energy and any heating of the electrons are left out. Along the part of its path that lies no more than 1 Å outside the slab, Lindhard and Scharff's formula puts the projectile's loss to them at 0.4 eV (1% of its energy), which is only a rough guide for so slow an atom, and ignores the slab's gap, which should lessen it. The usual cells' sizes and frictions were tested with the learned potential NEP89 and a ZBL repulsion, on 780 impacts of Ar at 25 to 75 eV on 13 surfaces, against cells of about 800 to 1,500 atoms, which for the amorphous ones were wider but no deeper. The projectile's fate was the same in 97%, and the energy that it kept differed by a mean 0.4% of the impact's. Where either cell lost an atom off its top, both lost as many in about 70%. The counts of broken bonds differed by 28% of their mean. The sheet has no substrate, which would stiffen it, and could catch or send back what passes through. This sort of impact hasn't been checked against measurements.", "doubts": ["Some of these results are doubtful; see the notes after them."], "depths": "Depths count down from the host's top, which is the highest atom of its own elements in the slab at rest, outside any loose molecule, and are negative above that. Bonds are judged by distance.", "first_atoms_near_the_line_of_flight_in_r²SCAN": [{"atom": "S", "depth_Å": 0.0, "off_the_line_by_Å": 0.49, "bonded_to": "3 W", "its_shortest_bond_Å": 2.41, "Bader_charge_e": -0.7}, {"atom": "W", "depth_Å": 1.56, "off_the_line_by_Å": 1.42, "bonded_to": "6 S", "its_shortest_bond_Å": 2.41, "Bader_charge_e": 1.41}, {"atom": "W", "depth_Å": 1.56, "off_the_line_by_Å": 1.91, "bonded_to": "6 S", "its_shortest_bond_Å": 2.41, "Bader_charge_e": 1.41}, {"atom": "S", "depth_Å": 3.13, "off_the_line_by_Å": 0.49, "bonded_to": "3 W", "its_shortest_bond_Å": 2.41, "Bader_charge_e": -0.7}], "outcome_in_r²SCAN": "The Ar is reflected, and keeps 3.55 eV (10.2% of its energy). Knocked out through the back: S. Once relaxed, the slab's remaining atoms are within 0.2 Å of their places, and no bond between them is broken or new.", "the_trajectory_in_r²SCAN": {"fs": 703, "steps": 221, "the_projectile's_greatest_depth_Å": -0.54, "its_closest_approaches_Å": {"S": 1.51, "W": 2.38}, "falls_to_a_lower_electronic_state": ["0.40 eV at 61 fs", "0.01 eV at 471 fs"], "what_came_clear": [{"what": "Ar", "through": "the top", "clear_after_fs": 129, "kinetic_energy_far_away_eV": 3.55, "degrees_from_the_normal": 22, "turned_by_degrees": 158, "cost_of_the_rest_of_its_way_when_taken_out_eV": 0.02}, {"what": "S", "through": "the back", "clear_after_fs": 142, "from_depths_Å": [3.1], "degrees_from_the_normal": 15, "cost_of_the_rest_of_its_way_when_taken_out_eV": 0.11}], "greatest_kinetic_energy_of_one_of_the_slab's_atoms_eV": {"S": {"in_the_trajectory": 14.08, "from_a_head-on_collision_of_two_free_atoms": 34.58}, "W": {"in_the_trajectory": 6.27, "from_a_head-on_collision_of_two_free_atoms": 20.53}}, "where_the_energy_is_at_the_end_eV": {"the_motion_of_all_that_left": 4.91, "the_motion_of_all_that_stayed": 10.35, "potential_energy": 14.12, "taken_up_by_friction": 5.07, "lost_in_changes_of_electronic_state": 0.44, "lost_by_the_total's_error": 0.11}, "some_steps": {"columns": ["fs", "the projectile's depth, Å", "its kinetic energy, eV", "its nearest atom, Å", "the slab's kinetic energy, eV", "the potential energy, eV"], "rows": [[1.0, -3.67, 35.01, "S 3.70", 0.0, -0.01], [6.0, -3.02, 34.89, "S 3.06", 0.0, 0.11], [11.0, -2.37, 33.78, "S 2.43", 0.01, 1.21], [16.2, -1.73, 28.09, "S 1.84", 0.42, 6.49], [22.6, -1.1, 12.25, "S 1.51", 6.84, 15.99], [24.2, -0.99, 8.91, "S 1.55", 10.34, 15.75], [39.2, -0.56, 2.04, "S 2.23", 10.5, 22.39], [67.2, -0.92, 1.85, "S 2.61", 17.36, 15.46], [84.4, -1.48, 2.98, "S 2.83", 13.21, 18.51], [100.9, -2.09, 3.49, "S 3.13", 10.89, 20.32], [116.6, -2.7, 3.58, "S 3.67", 11.08, 19.98], [158.6, null, null, null, 5.55, 24.06], [665.2, null, null, null, 8.15, 16.67]]}}, "the_hardest_collision": {"about": "The step with the greatest force on the projectile, before anything had left. Its potential energy counts from the slab at rest and the projectile far away, and is a single point in each method on r²SCAN's structures.", "fs": 22.6, "depth_Å": -1.1, "nearest_atom": "S", "distance_Å": 1.51, "r²SCAN_force_eV_per_Å": 39.0, "the_projectile's_kinetic_energy_eV": 12.25, "potential_energy_eV": {"r²SCAN": 15.99, "r²SCAN+rVV10": 15.81, "PBEsol": 15.18, "RPBE": 16.46}, "the_methods'_spread": "1.28 eV, which is 4% of the impact's energy"}, "afterwards": {"about": "The slab was relaxed in r²SCAN to forces of 0.05 eV/Å, which can leave a few tenths of an eV of strain. The lasting energy is that of this slab, and of each atom or group that was taken out, relaxed and at rest, over the untouched slab's and the free projectile's. The other methods' are single points on r²SCAN's structures. One k-point couples the damage to its periodic images, so each method's value includes +0.01 eV, by which a shifted 2×2 mesh changes r²SCAN's on the same structures. Places are given less the layer's own drift and ripples.", "lasting_energy_eV (negative is downhill)": {"r²SCAN": 5.95, "r²SCAN+rVV10": 6.19, "PBEsol": 6.5, "RPBE": 5.19}, "methods_on_its_sign": "they agree", "starting_places_with_no_like_atom_within_1_Å": "1 S"}, "starting_structure": {"about": "36 atoms at and beneath the first contact, relaxed in r²SCAN. All places are in Cartesian Å, with x and y from the aim, and z from the host's top. The line of flight crosses x = y = 0 at z = 2.00.", "cell": [[-9.512, 16.475, 0.0], [-9.512, -16.475, 0.0], [0.0, 0.0, 17.1]], "r²SCAN_gap_on_these_k-points_eV": 2.03, "atoms": ["S -0.49 -0.01 0.00", "S 2.68 -0.01 0.00", "S 1.09 2.73 0.00", "S 1.09 -2.76 0.00", "S -2.08 2.73 0.00", "S -2.08 -2.76 0.00", "S -3.66 -0.01 0.00", "S 4.26 2.73 0.00", "S 4.26 -2.76 0.00", "S -0.49 5.48 0.00", "S -0.49 -5.50 0.00", "S 5.85 -0.01 0.00", "S -5.25 2.73 0.00", "S -5.25 -2.76 0.00", "S 2.68 5.48 0.00", "W 1.09 0.90 -1.56", "W -0.49 -1.84 -1.56", "W -2.08 0.90 -1.56", "W 2.68 -1.84 -1.56", "W -0.49 3.65 -1.56", "W -3.66 -1.84 -1.56", "W 4.26 0.90 -1.56", "W 2.68 3.65 -1.56", "W 1.09 -4.59 -1.56", "W -2.08 -4.59 -1.56", "W -3.66 3.65 -1.56", "W -5.25 0.90 -1.56", "S -0.49 -0.01 -3.13", "S 2.68 -0.01 -3.13", "S 1.09 2.73 -3.13", "S 1.09 -2.76 -3.13", "S -2.08 2.73 -3.13", "S -2.08 -2.76 -3.13", "S -3.66 -0.01 -3.13", "S 4.26 2.73 -3.13", "S 4.26 -2.76 -3.13"]}, "notes_on_the_results": {"doubts": ["The run reached its limit of time at 703 fs, while an atom was still fast or loose or might rebound, so more might yet have happened."]}, "run_times": ["r²SCAN relaxation in VASP (108 atoms): 1,420 s on 32 vCPUs (Intel Xeon).", "single points of a free atom or molecule in VASP, in several spin states (r²SCAN), 2 runs (1 atoms): 32 to 58 s each on 16 vCPUs (AMD EPYC, Intel Xeon).", "a leg of a r²SCAN trajectory in VASP, 9 runs (109 atoms): 6,564 to 7,869 s each on 32 vCPUs (AMD EPYC).", "single points in VASP (r²SCAN, r²SCAN+rVV10, PBEsol, RPBE), 3 runs (107 to 109 atoms): 535 to 752 s each on 32 vCPUs (AMD EPYC, Intel Xeon).", "single points of a free atom or molecule in VASP, in several spin states (r²SCAN, r²SCAN+rVV10, PBEsol, RPBE), 2 runs (1 atoms): 54 to 68 s each on 16 vCPUs (AMD EPYC).", "r²SCAN relaxation in VASP, after an impact (107 atoms): 3,539 s on 32 vCPUs (AMD EPYC).", "single point in VASP (r²SCAN), 2 runs (107 to 108 atoms): 1,230 to 1,304 s each on 32 vCPUs (AMD EPYC).", "r²SCAN single point in VASP, with Bader's charges by critic2 (108 atoms): 315 s on 32 vCPUs (AMD EPYC)."]}